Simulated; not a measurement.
{"formula": "Ni4ZnIn", "space_group": "C2/m", "property": "electric field gradients and quadrupole couplings", "method": {"name": "r²SCAN", "program": "our DFT code", "known_error": "In our tests on 74 crystals, 83 quadrupole couplings of various elements lay typically 10% from the measured ones, and within 25% four times in five, though small ones can be far off."}, "notes": ["The gradients are for atoms at rest. Vzz is the tensor's principal value of largest size. A coupling is the size of eQVzz/h, for the isotope's tabulated quadrupole moment Q (Stone, IAEA, INDC(NDS)-0833, 2021). A site's number counts its element's sites in the structure's order.", "Spin–orbit coupling is left out, which can move the gradients at and beside In. In our tests it moved some heavy elements' by next to nothing, and Bi's in Bi₂Se₃ by over half."], "caution": "Some of these results are doubtful; see the notes after them.", "structure": {"cell": {"a": 8.293, "b": 3.489, "c": 5.4, "beta": 108.74}, "sites": [["Ni", "4i", 0.3273, 0, 0.1503], ["Ni", "4i", 0.3324, 0, 0.6825], ["Zn", "2a", 0, 0, 0], ["In", "2c", 0, 0, 0.5]], "relaxed_in": "r²SCAN", "starting_structure": "a calculated one from the Alexandria database"}, "values": {"sites": {"Ni1": {"Vzz_1e21_V_per_m2": -0.55, "asymmetry": 0.3, "isotope": "61Ni", "quadrupole_coupling_size_MHz": 2.17, "highest_NQR_line_MHz": 1.1}, "Ni2": {"Vzz_1e21_V_per_m2": 0.33, "asymmetry": 0.87, "isotope": "61Ni", "quadrupole_coupling_size_MHz": 1.31, "highest_NQR_line_MHz": 0.733}, "Zn": {"Vzz_1e21_V_per_m2": 3.36, "asymmetry": 0.03, "isotope": "67Zn", "quadrupole_coupling_size_MHz": 9.92, "highest_NQR_line_MHz": 2.98}, "In": {"Vzz_1e21_V_per_m2": 5.32, "asymmetry": 0.98, "isotope": "115In", "quadrupole_coupling_size_MHz": 99.3, "highest_NQR_line_MHz": 15.2}}}, "ground_state": {"method": "r²SCAN", "program": "our DFT code", "energy_above_hull_meV_per_atom": 112, "magnetic_order": "none"}, "notes_on_the_results": {"notes": ["By Löwdin's projections, In's p orbital along the axis of Vzz holds 0.96 electrons, and the two across it 0.92 each on average. These counts move charge from anions to cations, so they compare only between sites with like neighbours, and to about 0.03 electron. In our tests an imbalance of under 0.2 electron followed the gradient poorly.", "The gradient at Ni1 and Ni2 is less sure than the known error says. In our repeats of gradients over 0.3 × 10²¹ V/m² that passed our other checks, our DFT code's and VASP's sizes differed by over a quarter at 17 of 48 sites of Ni and 12 of 44 of Ir, against 4% of all others.", "At Ni1, Ni2 and Zn, a coarser mesh of k-points may change the gradient by up to a quarter, or by 0.04 × 10²¹ V/m² where it is small.", "Where the asymmetry is near 1, Vzz's sign and axis say little."]}, "run_times": {"this_property": ["Our DFT code, r²SCAN single point with electric field gradients, 2 runs (6 atoms): 22 s (2,800 k-points) and 41 s (5,408 k-points) on 16 vCPUs (AMD EPYC).", "Our DFT code, r²SCAN single point (6 atoms, 1,280 k-points): 44 s on 4 vCPUs (AMD EPYC).", "Together these used 20 vCPU-minutes."]}}